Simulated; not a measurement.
{"formula": "RbNaNi2Cl8", "space_group": "R-3", "property": "Bader charges", "method": {"name": "r²SCAN+U+rVV10 (U = 2.4 eV on Ni), with Bader's analysis of the density", "program": "our DFT code", "known_error": "In our tests on over 100 crystals, our DFT code's and VASP's mean charges of an element differed by 0.01 e in the median, and by about 0.3 e at most, in perchlorates, where our DFT code's match a calculation with all the electrons."}, "notes": ["A Bader charge is not an oxidation state: in a salt it's usually smaller, and in an alloy it also counts how the atoms share the space.", "Our own script averages the atoms' charges, and gives any maximum of the density on a bond between two like atoms of a non-metal or metalloid to those atoms.", "The remaining notes are on the crystal's structure and ground state.", "In our tests on five chlorides and bromides, the gap in r²SCAN with a U was up to 1.5 eV too narrow.", "r²SCAN+U+rVV10 can choose the wrong magnetic order, or give one to a crystal that really has none."], "structure": {"cell": {"a": 6.317, "c": 26.943}, "sites": [["Rb", "3a", 0, 0, 0], ["Na", "3b", 0, 0, 0.5], ["Ni", "6c", 0, 0, 0.2519], ["Cl", "6c", 0, 0, 0.3317], ["Cl", "18f", -0.0035, 0.3553, 0.4395]], "relaxed_in": "r²SCAN+U+rVV10 (U = 2.4 eV on Ni)", "starting_structure": "a calculated one from the Alexandria database"}, "values": {"mean_charges_e": {"Rb": 0.89, "Na": 0.89, "Ni": 1.23, "Cl": -0.53}, "mean_basin_volumes_Å3": {"Rb": 28.2, "Na": 9.3, "Ni": 11.2, "Cl": 31.3}}, "ground_state": {"method": "r²SCAN+U+rVV10", "program": "our DFT code", "energy_above_hull_meV_per_atom": 177, "magnetic_order": "antiferromagnetic"}, "run_times": {"this_property": ["Our DFT code, r²SCAN+U+rVV10 single point with Bader charges (24 atoms, 100 k-points, spin-polarised): 84 s on 16 vCPUs (Intel Xeon)."]}}